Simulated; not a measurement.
{"formula": "Au2P2Se6", "space_group": "C2/m", "property": "plasma frequency and Fermi velocity", "method": {"name": "r²SCAN+rVV10", "program": "The DFT code and BoltzTraP2 26.3.1", "known_error": "In our tests on 28 metals, its plasma frequencies missed the measured ones by 13% in the median and were mostly too high, most of all in the magnets Fe and FeSn, at 1.7 and 2.6 times the measured."}, "notes": ["BoltzTraP2 interpolated the bands from 15374 irreducible k-points. The sums over the Fermi surface are at 300 K, without spin–orbit coupling. The plasma frequency is Drude's, unscreened. All electrons are taken to have one mean free path λ, which isn't calculated. Correlations that make electrons heavier are left out."], "caution": "Some of these results are doubtful; see the notes after them.", "structure": {"cell": {"a": 6.734, "b": 10.801, "c": 7.378, "beta": 112.92}, "sites": [["Au", "4g", 0, 0.1825, 0], ["P", "4i", 0.4624, 0, 0.8353], ["Se", "4i", 0.2286, 0, 0.215], ["Se", "8j", 0.2191, 0.3331, 0.2783]], "relaxed_in": "r²SCAN+rVV10", "starting_structure": "a calculated one from the Open Quantum Materials Database"}, "values": {"plasma_frequency_eV": 1.27, "rms_fermi_velocity_1e5_m_per_s": 2.45, "resistivity_times_mean_free_path_1e-16_ohm_m2": 88.6, "lowest_plasma_frequency_eV": 0.61, "highest_plasma_frequency_eV": 1.98, "resistivity_times_mean_free_path_along_best_axis_1e-16_ohm_m2": 44.6, "resistivity_times_mean_free_path_along_worst_axis_1e-16_ohm_m2": 210}, "ground_state": {"method": "r²SCAN+rVV10", "program": "dft", "energy_above_hull_meV_per_atom": 25, "magnetic_order": "none"}, "notes_on_the_results": {"notes": ["The plasma frequency is 1.98 eV along b, 0.75 along a and 0.61 normal to the ab plane, with a root mean square of 1.27. On their own k-mesh, these sums have 0.26 states per eV and atom at the Fermi level.", "The resistivity times λ is 44.6 × 10⁻¹⁶ Ω m² along b, 149 at 8° from a and 210 at 8° from the normal to the ab plane, with a harmonic mean of 88.6.", "In this method it has few carriers, whose number rests on a slight overlap of the bands, so these figures are only rough."]}, "run_times": {"this_property": ["r²SCAN+rVV10 single point with band energies, 20 runs (10 atoms, 180 k-points): from 12 s (bands at 88 k-points) to 98 s (bands at 1,764 k-points) on 16 vCPUs, summing to 17 min.", "BoltzTraP2, band interpolation and Boltzmann transport, 4 runs (10 atoms, 2 bands): from 3 s (88 irreducible k-points) to 16 s (1,901 irreducible k-points) on 4 vCPUs (Intel Xeon), summing to 25 s.", "BoltzTraP2, band interpolation and Boltzmann transport, 2 runs (10 atoms, 2 bands): 77 s (5,293 irreducible k-points) and 10 min (15,374 irreducible k-points) on 32 vCPUs (AMD EPYC).", "Together these used 11 vCPU-hours."]}}